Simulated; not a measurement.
{"formula": "CsZnF3", "space_group": "P6_3/mmc", "property": "band gap", "method": {"name": "HSE06, without phonons or spin–orbit coupling, but for the values that name the coupling", "program": "dft"}, "caution": "The crystal's structure or ground state is in some doubt; see the notes after the results.", "values": {"band_gap_eV": 7.28, "gap_type": "direct", "valence_top_at": "Γ", "conduction_bottom_at": "Γ", "least_direct_gap_eV": 7.28, "band_gap_with_spin_orbit_eV": 7.25}, "structure": {"cell": {"a": 6.266, "c": 5.276}, "sites": [["Cs", "2c", "1/3", "2/3", 0.25], ["Zn", "2a", 0, 0, 0], ["F", "6h", 0.8568, 0.7136, 0.25]], "relaxed_in": "r²SCAN", "starting_structure": "a calculated one, made by putting other elements into a structure from the Materials Project or the Crystallography Open Database and relaxing it with the learned potential PET-OMat"}, "ground_state": {"method": "r²SCAN", "program": "dft", "energy_above_hull_meV_per_atom": 18, "band_gap_eV": 5.7, "magnetic_order": "none"}, "notes_on_the_results": {"notes": ["The gap with spin–orbit coupling is HSE06's, less the 0.03 eV that the coupling takes from the gap in r²SCAN on this structure.", "The remaining notes are on the crystal's structure and ground state.", "The crystal lies 18 meV per atom above another structure of this formula, one from our own calculations in space group R-3m."], "on_the_method": {"known_error": "In our tests on 19 halides to which it gave over 6 eV, HSE06 was 2 eV narrower than the measured gap on average."}}, "run_times": {"this_property": ["HSE06 single point with band energies (10 atoms, 36 k-points, bands at 2 k-points): 21 s on 16 vCPUs (Intel Xeon).", "r²SCAN+SOC single point with band energies (10 atoms, 80 k-points, with a search for the band edges over many further k-points): 9 s on 16 vCPUs (Intel Xeon).", "Together these used 8.0 vCPU-minutes.", "Of these, the runs added for a study of the band edges with spin–orbit coupling (methods run: r²SCAN+SOC) used 2.4 vCPU-minutes.", "A calculation may also rest on runs that weren't added for it."]}}